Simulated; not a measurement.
{"formula": "CoRh2O4", "space_group": "Fd-3m", "property": "pair of antisites", "of": {"defect": "Co and Rh on each other's sites", "charge": 0}, "method": {"name": "r²SCAN+U (U = 2.3 eV on Co) supercell, relaxed in a fixed cell", "program": "dft", "known_error": "It wasn't checked against measurement; in our tests larger cells changed it by up to 0.52 eV, and may change it by more where the two atoms aren't neighbours or leave their sites."}, "notes": ["Two nearby atoms of unlike elements, from among Co and Rh, were exchanged in an antiferromagnetic supercell of 84 atoms that repeats every 10.4 Å, and all atoms were relaxed in the fixed cell.", "Only the neutral defect was calculated, though in a crystal with a gap a charged one may cost less.", "The remaining notes are on the crystal's structure and ground state.", "In our tests on oxides, the gap in r²SCAN with a U missed measured ones by 0.5 eV on average, and was about as often too wide as too narrow.", "r²SCAN+U can choose the wrong magnetic order, or give one to a crystal that really has none."], "caution": "Some of these results are doubtful; see the notes after them.", "structure": {"origin_choice": 2, "cell": {"a": 8.528}, "sites": [["Co", "8a", 0.125, 0.125, 0.125], ["Rh", "16d", 0.5, 0.5, 0.5], ["O", "32e", 0.26, 0.26, 0.26]], "relaxed_in": "r²SCAN+U (U = 2.3 eV on Co)", "starting_structure": "a calculated one from the Materials Project"}, "values": {"energy_to_exchange_two_nearby_atoms_eV": 1.75}, "ground_state": {"method": "r²SCAN+U", "program": "dft", "energy_above_hull_meV_per_atom": 0, "magnetic_order": "antiferromagnetic"}, "notes_on_the_results": {"notes": ["The pair is Co–Rh (3.54 Å), whose exchange takes 1.75 eV.", "The mean distance to the atoms that were nearest to each site goes from 1.99 to 2.06 Å with Rh on Co's site (4 O) and from 2.05 to 2.09 Å with Co on Rh's site (6 O).", "The exchanged atoms' moments: Rh +1.2 μB, against +0.0 on its own site; Co +2.6 μB, against +2.5 on its own site. Each is counted in a sphere whose size follows the atom's shortest bond, so part of a change can come from that. It has a net moment of 2.00 μB. The crystal's gap in r²SCAN+U is 1.28 eV, and the swap leaves 1.0 empty states in it, about 0.4 eV above the valence band, and 1.0 empty states in it, about 1.0 eV above the valence band. Further empty levels lie down to about 0.2 eV under the conduction band.", "With a U, electrons can settle in several states. Those beside the swap weren't fully searched, and no start moved an electron between atoms, so a lower state may have been missed.", "A learned potential (PET-OMat) gave DFT its first guess. It also pushed the atoms around this pair to look for other minima, and the lowest that it reached in that way led DFT to the same energy as another starting structure."]}, "run_times": {"this_property": ["The learned potential PET-OMat, relaxations of a supercell with an antisite pair (84 atoms, 1 defect position): 46 s on 16 vCPUs (AMD EPYC).", "r²SCAN+U relaxation in a fixed cell, 4 runs (84 atoms, 6 k-points, spin-polarised): from 87 s (4 steps) to 6.1 min (9 steps) on 16 vCPUs (Intel Xeon), summing to 13 min.", "r²SCAN+U single point, 5 runs (84 atoms, spin-polarised): from 93 s (6 k-points) to 5.2 min (3×3×3 k-mesh) on 16 vCPUs (Intel Xeon), summing to 14 min.", "r²SCAN+U single point, 2 runs (14 atoms, spin-polarised): 20 s (36 k-points) and 53 s (162 k-points) on 4 vCPUs (Intel Xeon).", "Together these used 7.3 vCPU-hours.", "Its runs, timed or not, include those on the perfect crystal."]}}